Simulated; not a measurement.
{"formula": "NaLaNiWO6", "space_group": "P2_1/m", "property": "electronic permittivity and Born charges", "method": {"name": "HSE06 perturbation theory, with the ions held, on the structure from r²SCAN+U (U = 2.4 eV on Ni and 3 eV on W), in its magnetic order", "program": "dft", "known_error": "In our tests of HSE06 on 15 magnetic insulators, beside four in which it gave no value or didn't finish, the electronic permittivity was typically 6% from the measured one, and no crystal's mean error was much over 10%, except in two compounds of Eu, whose values were 20 and 51% too high."}, "notes": ["The indices and the reflectance, at normal incidence, hold well below the gap and above the vibrations, and the polarisability is by Clausius and Mossotti's relation. A single permittivity is a mean over directions, and the single index and the reflectance follow from the mean electronic permittivity. The principal indices are listed lowest first, and the birefringence is their spread.", "Tensors have x along a and y in the plane of a and b, and a Born tensor is that of the atom at its site's listed position, with a row for each direction of the field. An element's sites are numbered in the structure's order.", "The values leave out spin–orbit coupling.", "The remaining notes are on the crystal's structure and ground state.", "In our tests on oxides of divalent Mn or Ni, the gap in r²SCAN with a U was mostly too narrow, by up to 1.8 eV.", "With spin–orbit coupling a gap in r²SCAN+U is usually too narrow, so it needn't be nearer the real one than the gap without.", "r²SCAN+U can choose the wrong magnetic order, or give one to a crystal that really has none."], "caution": "Some of these results are doubtful; see the notes after them.", "values": {"electronic_permittivity": 4.37, "refractive_index": 2.09, "principal_refractive_indices": [2.046, 2.105, 2.12], "birefringence": 0.073, "reflectance_below_the_gap": 0.125, "electronic_polarisability_Å3_per_formula_unit": 15.1, "electronic_permittivity_tensor": [[4.49, 0, -0.01], [0, 4.43, 0], [-0.01, 0, 4.19]], "born_charges_e": [{"site": "Na", "mean": 1.2, "tensor": [[1.14, 0, 0.12], [0, 1.15, 0], [-0.04, 0, 1.3]]}, {"site": "La", "mean": 4.1, "tensor": [[4.63, 0, 0.02], [0, 4.25, 0], [-0.08, 0, 3.4]]}, {"site": "Ni", "mean": 2.54, "tensor": [[2.56, 0, -0.19], [0, 2.5, 0], [0.18, 0, 2.55]]}, {"site": "W", "mean": 6.83, "tensor": [[7.01, 0, 0.11], [0, 7.0, 0], [-0.19, 0, 6.48]]}, {"site": "O1", "mean": -2.2, "tensor": [[-1.27, 0, 0.48], [0, -1.1, 0], [0.71, 0, -4.21]]}, {"site": "O2", "mean": -2.6, "tensor": [[-2.64, 0, 0.45], [0, -2.11, 0], [0.34, 0, -3.05]]}, {"site": "O3", "mean": -2.33, "tensor": [[-2.67, -1.21, 0.06], [-1.36, -2.89, 0.06], [-0.11, -0.02, -1.43]]}, {"site": "O4", "mean": -2.6, "tensor": [[-3.04, 0.94, -0.55], [0.85, -2.96, 0.57], [-0.35, 0.28, -1.8]]}]}, "structure": {"cell": {"a": 5.529, "b": 5.503, "c": 7.837, "beta": 90.24}, "sites": [["Na", "2e", 0.2344, 0.25, 0.5], ["La", "2e", 0.2513, 0.25, -0.0014], ["Ni", "2e", 0.7476, 0.25, 0.7471], ["W", "2e", 0.7503, 0.25, 0.2707], ["O", "2e", 0.6661, 0.25, 0.4933], ["O", "2e", 0.8235, 0.25, 0.0069], ["O", "4f", 0.0148, 0.5058, 0.7192], ["O", "4f", 0.4914, 0.51, 0.7998]], "relaxed_in": "r²SCAN+U (U = 2.4 eV on Ni and 3 eV on W)", "starting_structure": "a calculated one from the Open Quantum Materials Database"}, "ground_state": {"method": "r²SCAN+U", "program": "dft", "energy_above_hull_meV_per_atom": 0, "magnetic_order": "antiferromagnetic"}, "notes_on_the_results": {"notes": ["Those differ slightly, which adds to the error of any difference between the runs, and can by itself fail a check.", "The field's k-mesh was a little too coarse. So HSE06's response is corrected by half of the change that PBEsol+U shows from that mesh to a converged one, since HSE06's electronic permittivity changed by about that share in our tests. Uncorrected, the mean electronic permittivity is 4.35.", "The structure's stability wasn't tested in HSE06. In r²SCAN+U a vibration at Γ is imaginary, at 63i cm⁻¹.", "The remaining notes are on the crystal's structure and ground state.", "The ground state's band edges weren't searched for again with spin–orbit coupling, so its gap with that may be too wide."]}, "run_times": {"this_property": ["HSE06 single point (40 atoms, 9 k-points, spin-polarised): 57 s on 16 vCPUs (AMD EPYC).", "HSE06 DFPT permittivity and Born charges with their ground state (40 atoms, 9 k-points, spin-polarised): 43 min on 32 vCPUs (AMD EPYC).", "PBEsol+U single point (40 atoms, 16 k-points, spin-polarised): 29 s on 4 vCPUs (AMD EPYC).", "PBEsol+U single point (40 atoms, 80 k-points, spin-polarised): 21 s on 16 vCPUs (AMD EPYC).", "PBEsol+U single point with band energies, 3 runs (40 atoms, 80 k-points, spin-polarised): from 38 s (bands at 15 k-points) to 60 s (bands at 50 k-points) on 16 vCPUs (AMD EPYC), summing to 2.6 min.", "PBEsol+U DFPT permittivity and Born charges with their ground state (40 atoms, 9 k-points, spin-polarised): 4.5 min on 16 vCPUs (AMD EPYC).", "PBEsol+U DFPT permittivity and Born charges with their ground state (40 atoms, 16 k-points, further k-points of its own for the field's response, spin-polarised): 1.7 min on 16 vCPUs (AMD EPYC).", "Together these used 26 vCPU-hours."]}}